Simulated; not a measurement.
{"formula": "CuZn2", "space_group": "Pnma", "property": "plasma frequency and Fermi velocity", "method": {"name": "r²SCAN", "program": "The DFT code and BoltzTraP2 26.3.1", "known_error": "In our tests on 28 metals, its plasma frequencies missed the measured ones by 13% in the median and were mostly too high, most of all in the magnets Fe and FeSn, at 1.7 and 2.6 times the measured."}, "notes": ["BoltzTraP2 interpolated the bands from 10824 irreducible k-points. The sums over the Fermi surface are at 300 K, without spin–orbit coupling. The plasma frequency is Drude's, unscreened. All electrons are taken to have one mean free path λ, which isn't calculated. Correlations that make electrons heavier are left out."], "caution": "The crystal's structure or ground state is in some doubt; see the notes after the results.", "structure": {"cell": {"a": 4.6, "b": 4.239, "c": 7.936}, "sites": [["Cu", "4c", 0.1731, 0.25, 0.1662], ["Zn", "4c", 0.1528, 0.25, 0.8316], ["Zn", "4c", 0.1683, 0.25, 0.4927]], "relaxed_in": "r²SCAN", "starting_structure": "a calculated one from the Alexandria database"}, "values": {"plasma_frequency_eV": 9.04, "rms_fermi_velocity_1e5_m_per_s": 13.0, "resistivity_times_mean_free_path_1e-16_ohm_m2": 7.98, "lowest_plasma_frequency_eV": 8.97, "highest_plasma_frequency_eV": 9.16, "resistivity_times_mean_free_path_along_best_axis_1e-16_ohm_m2": 7.96, "resistivity_times_mean_free_path_along_worst_axis_1e-16_ohm_m2": 8.02}, "ground_state": {"method": "r²SCAN", "program": "dft", "energy_above_hull_meV_per_atom": 23, "magnetic_order": "none"}, "notes_on_the_results": {"notes": ["The plasma frequency is 9.16 eV along b, 8.99 along c and 8.97 along a, with a root mean square of 9.04. On their own k-mesh, these sums have 0.24 states per eV and atom at the Fermi level.", "The resistivity times λ is 7.96 × 10⁻¹⁶ Ω m² along b, 7.97 along a and 8.02 along c, with a harmonic mean of 7.98.", "The remaining notes are on the crystal's structure and ground state.", "Learned potentials relaxed some other structures of this formula and put them higher, and DFT didn't calculate them, so one may still be lower."]}, "run_times": {"this_property": ["r²SCAN single point with band energies, 23 runs (12 atoms, 280 k-points): from 7 s (bands at 92 k-points) to 39 s (bands at 1,202 k-points) on 16 vCPUs, summing to 9.9 min.", "BoltzTraP2, band interpolation and Boltzmann transport, 4 runs (12 atoms, 6 bands): from 13 s (92 irreducible k-points) to 20 s (1,507 irreducible k-points) on 4 vCPUs (Intel Xeon), summing to 67 s.", "BoltzTraP2, band interpolation and Boltzmann transport, 2 runs (12 atoms, 6 bands): 94 s (4,050 irreducible k-points) and 5.9 min (10,824 irreducible k-points) on 32 vCPUs.", "Together these used 6.7 vCPU-hours."]}}